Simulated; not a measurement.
{"material": "WN on ZnO(000-1)", "family": "contacts to zinc oxide and gallium oxide", "design": {"semiconductor": "ZnO", "face": "(000-1)", "contact": "WN"}, "name": "WN on ZnO(000-1)", "semiconductor": "ZnO", "semiconductor_face": "(000-1)", "contact": "WN", "contact_structure": "WC type", "contact_space_group": "P-6m2", "spin": "none, so any magnetic order is left out", "terminating_element": null, "segregated_element": null, "method": "Periodic cells of alternating semiconductor and contact, each with two interfaces and its own orientation of the contact, which takes the strain. The learned potential PET-MAD chose each cell's endings and arrangement. Our DFT code then relaxed all but the semiconductor's middle in r²SCAN (PAW, 480 eV). A barrier joins r²SCAN's Fermi level to the bulk's HSE06 band edges through the electrostatic potential in that middle, with spin–orbit coupling in the valence edge. It is the named face's, and the interface energy is the mean of that face's and the opposite one's. The interface energy is against the bulk semiconductor and the strained contact, whose strain energy is the learned potential's, at the chemical potentials given, which are in the middle of any range that is left free, and against the pure element for any added atoms. That with no reservoir has each cell at the potentials that favour it least, of those that the two crystals allow. A relaxation has settled once its forces are under 0.12 eV/Å and the next step promises under 0.03 eV, or once they are under 0.35 eV/Å and two steps have gained under 0.03 eV.", "check_against_measurements": {"summary": "This method failed its comparison with measurements on such contacts. Against published electron barriers of 28 contacts on ZnO and β-Ga₂O₃, it was 0.57 eV off (root mean square), and 0.28 eV too low on average. The difference between two contacts was 0.75 eV off, which is worse than the 0.25 eV of predicting none, as it makes barriers vary with the metal far more than measured ones do. Compounds and interface energies are unchecked. That comparison came before the search was made to favour stoichiometric faces, and a rerun of most of its cases was still worse than predicting none. The calculated gaps of ZnO and β-Ga₂O₃ are only 2.50 and 4.19 eV, against a measured 3.35 (as quoted in Allen's thesis, University of Canterbury, 2008) and 4.88 (as quoted by Mock et al., Physical Review B 96, 245205, 2017), so hole barriers are probably too low. So these values are this method's, and aren't known to be a real contact's.", "properties": {}}, "notes": ["on this polar face the barrier is rough, as the potential's slope in the semiconductor's middle is followed in a straight line to the face", "every interface is clean and at 0 K; the search lets the outer 3 to 4 Å of each crystal mix, which for a reactive metal can take up most or all of the contact, as that may be only 11 Å thick", "the search is short and can miss the lowest arrangement, and the barriers have no image lowering or band bending", "the k-mesh is shifted to leave out the zone's centre, so states at a band's very edge aren't sampled; a negative barrier means that the Fermi level lies in the band, and its size is rough", "VASP supplied the band edges' small steps from the k-mesh to the true extrema, and the spin–orbit shift", "in choosing the cells, any more or less O than a stoichiometric face has was priced at whichever end of the semiconductor's range of chemical potentials favours it least", "the search could add or remove outer atoms, so the element that meets the contact needn't be the one that usually ends this face"], "caution": "Some of these results are doubtful; see the notes after them.", "electron_barrier_eV": 2.15, "hole_barrier_eV": 0.34, "hse06_band_gap_eV": 2.5, "interface_energy_J_per_m2": -1.24, "interface_energy_with_no_reservoir_J_per_m2": -0.76, "values_are": "means over the cells", "cells_without_a_result": 0, "barrier_standard_error_eV": 0.86, "barrier_standard_error_is": "from these cells' scatter", "chemical_potentials_against_the_elements_eV": {"Zn": -1.64, "O": -1.64, "W": -0.16, "N": -0.16}, "cells": [{"contact_face": "(0001)", "contact_strains_percent": [-1.6, -1.6], "area_angstrom2": 27.3, "formula": "N20O27W17Zn26", "electron_barrier_eV": 1.29, "hole_barrier_eV": 1.21, "interface_energy_J_per_m2": -1.52, "rough_electron_barrier_at_the_opposite_face_eV": 0.81, "k_mesh": [6, 6, 1], "largest_force_eV_per_angstrom": 0.112, "relaxation_settled": true, "thickest_mixed_layer_angstrom": 0.0, "contact_atoms": 37, "contact_atoms_over_3.6_angstrom_from_the_semiconductors": 25, "structure_from_the_learned_potential": {"lattice_angstrom": [[4.858, 2.805, 0.0], [-4.858, 2.805, 0.0], [-0.012, 0.923, 36.93]], "species": ["N", "N", "N", "N", "W", "W", "W", "W", "N", "N", "N", "N", "Zn", "Zn", "Zn", "O", "O", "O", "Zn", "Zn", "Zn", "O", "O", "O", "Zn", "Zn", "Zn", "O", "O", "O", "Zn", "Zn", "Zn", "O", "O", "O", "Zn", "Zn", "Zn", "O", "O", "O", "Zn", "Zn", "Zn", "O", "O", "O", "Zn", "Zn", "Zn", "O", "O", "O", "Zn", "Zn", "Zn", "O", "O", "O", "Zn", "Zn", "O", "O", "O", "W", "N", "N", "N", "N", "W", "W", "W", "W", "N", "N", "N", "N", "W", "W", "W", "W", "N", "N", "N", "N", "W", "W", "W", "W"], "cartesian_positions_angstrom": [[-3.241, 1.874, -15.457], [-0.808, 0.467, -15.44], [-0.821, 3.275, -15.44], [1.618, 1.882, -15.441], [-0.005, 1.876, -13.962], [-0.003, 4.665, -13.956], [2.435, 3.288, -13.96], [-2.45, 3.283, -13.959], [-3.244, 1.876, -12.738], [-0.778, 0.46, -12.727], [-0.847, 3.254, -12.726], [1.608, 1.916, -12.727], [4.846, 2.82, -10.784], [1.624, 2.801, -10.786], [-1.608, 2.824, -10.783], [0.029, 3.765, -10.121], [-1.645, 0.962, -10.119], [-3.239, 3.72, -10.118], [0.008, 3.751, -8.145], [-1.624, 0.946, -8.144], [-3.237, 3.74, -8.144], [1.621, 2.807, -7.512], [-1.612, 2.816, -7.513], [-0.004, 0.011, -7.512], [-1.618, 2.809, -5.536], [-0.001, 0.004, -5.536], [1.619, 2.807, -5.536], [1.62, 0.938, -4.907], [-1.62, 0.939, -4.907], [0.001, 3.744, -4.907], [1.619, 0.935, -2.929], [-1.619, 0.935, -2.929], [0.0, 3.74, -2.929], [-1.619, 2.805, -2.296], [0.0, 0.0, -2.296], [1.619, 2.805, -2.296], [-1.619, 2.805, -0.316], [0.0, 0.0, -0.316], [1.619, 2.805, -0.316], [1.619, 0.935, 0.316], [-1.619, 0.935, 0.316], [0.0, 3.74, 0.316], [1.619, 0.935, 2.296], [-1.619, 0.935, 2.296], [0.0, 3.74, 2.296], [-1.619, 2.805, 2.929], [0.0, 0.0, 2.929], [1.619, 2.805, 2.929], [-1.622, 2.801, 4.91], [-0.002, -0.004, 4.929], [1.617, 2.801, 4.902], [1.628, 0.942, 5.528], [-1.636, 0.936, 5.528], [0.001, 3.722, 5.529], [3.259, 3.697, 7.507], [0.018, 3.772, 7.508], [1.575, 0.927, 7.508], [-4.86, 2.8, 8.016], [-1.621, 2.799, 8.142], [1.617, 2.799, 8.233], [-1.618, 2.794, 10.031], [1.618, 2.795, 10.156], [-1.418, 4.782, 10.561], [-3.441, 1.978, 10.561], [-0.002, 1.627, 10.563], [0.0, 5.6, 11.433], [1.617, 2.798, 12.943], [-0.778, 1.31, 12.976], [-3.333, 2.81, 12.976], [-0.754, 4.274, 12.977], [2.411, 4.186, 14.179], [2.423, 1.413, 14.181], [0.016, 2.791, 14.182], [-0.003, 5.602, 14.345], [1.616, 2.798, 15.663], [-0.824, 1.409, 15.708], [-3.226, 2.8, 15.711], [-0.82, 4.186, 15.711], [-2.44, 4.215, 17.132], [0.008, 2.798, 17.134], [-0.006, 5.605, 17.164], [2.417, 4.189, 17.13], [-0.819, 4.2, 18.599], [1.608, 2.799, 18.593], [-3.249, 2.798, 18.599], [-0.818, 1.396, 18.598], [-2.444, 4.208, 20.043], [-0.01, 2.799, 20.055], [-0.016, 5.6, 20.061], [2.42, 4.198, 20.042]]}, "structure_relaxed_in_r2scan": {"lattice_angstrom": [[4.858, 2.805, 0.0], [-4.858, 2.805, 0.0], [-0.003, 0.924, 36.868]], "species": ["N", "N", "N", "N", "W", "W", "W", "W", "N", "N", "N", "N", "Zn", "Zn", "Zn", "O", "O", "O", "Zn", "Zn", "Zn", "O", "O", "O", "Zn", "Zn", "Zn", "O", "O", "O", "Zn", "Zn", "Zn", "O", "O", "O", "Zn", "Zn", "Zn", "O", "O", "O", "Zn", "Zn", "Zn", "O", "O", "O", "Zn", "Zn", "Zn", "O", "O", "O", "Zn", "Zn", "Zn", "O", "O", "O", "Zn", "Zn", "O", "O", "O", "W", "N", "N", "N", "N", "W", "W", "W", "W", "N", "N", "N", "N", "W", "W", "W", "W", "N", "N", "N", "N", "W", "W", "W", "W"], "cartesian_positions_angstrom": [[-3.242, 1.88, -15.41], [-0.804, 0.475, -15.399], [-0.824, 3.274, -15.401], [1.616, 1.89, -15.38], [-0.002, 1.88, -13.94], [-0.002, 4.671, -13.946], [2.434, 3.29, -13.943], [-2.446, 3.288, -13.944], [-3.245, 1.88, -12.734], [-0.779, 0.458, -12.725], [-0.842, 3.265, -12.725], [1.616, 1.916, -12.72], [4.833, 2.824, -10.778], [1.618, 2.776, -10.774], [-1.592, 2.822, -10.777], [0.035, 3.763, -10.115], [-1.654, 0.959, -10.116], [-3.239, 3.701, -10.114], [0.009, 3.747, -8.138], [-1.628, 0.942, -8.139], [-3.239, 3.731, -8.137], [1.62, 2.798, -7.513], [-1.612, 2.811, -7.513], [-0.008, 0.006, -7.512], [-1.617, 2.807, -5.532], [-0.002, 0.002, -5.532], [1.62, 2.804, -5.533], [1.62, 0.934, -4.909], [-1.621, 0.937, -4.909], [0.002, 3.742, -4.909], [1.619, 0.935, -2.929], [-1.619, 0.935, -2.929], [0.0, 3.74, -2.929], [-1.619, 2.805, -2.296], [0.0, 0.0, -2.296], [1.619, 2.805, -2.296], [-1.619, 2.805, -0.316], [0.0, 0.0, -0.316], [1.619, 2.805, -0.316], [1.619, 0.935, 0.316], [-1.619, 0.935, 0.316], [0.0, 3.74, 0.316], [1.619, 0.935, 2.296], [-1.619, 0.935, 2.296], [0.0, 3.74, 2.296], [-1.619, 2.805, 2.929], [0.0, 0.0, 2.929], [1.619, 2.805, 2.929], [-1.62, 2.803, 4.906], [-0.001, -0.002, 4.933], [1.618, 2.803, 4.893], [1.632, 0.947, 5.533], [-1.639, 0.938, 5.533], [0.004, 3.72, 5.534], [3.256, 3.695, 7.513], [0.025, 3.773, 7.514], [1.573, 0.936, 7.513], [-4.86, 2.802, 8.002], [-1.621, 2.801, 8.141], [1.618, 2.801, 8.27], [-1.622, 2.8, 10.022], [1.617, 2.799, 10.2], [-1.405, 4.776, 10.55], [-3.443, 1.999, 10.548], [-0.018, 1.623, 10.55], [-0.002, 5.604, 11.426], [1.616, 2.8, 12.89], [-0.774, 1.312, 12.949], [-3.338, 2.81, 12.947], [-0.758, 4.279, 12.949], [2.415, 4.197, 14.134], [2.424, 1.411, 14.135], [0.009, 2.794, 14.136], [-0.005, 5.605, 14.328], [1.621, 2.799, 15.529], [-0.831, 1.42, 15.661], [-3.218, 2.802, 15.652], [-0.822, 4.181, 15.664], [-2.476, 4.279, 17.087], [0.084, 2.792, 17.079], [0.001, 5.617, 17.165], [2.377, 4.126, 17.088], [-0.82, 4.197, 18.596], [1.61, 2.804, 18.66], [-3.229, 2.803, 18.6], [-0.821, 1.408, 18.604], [-2.442, 4.225, 20.038], [0.011, 2.804, 20.041], [-0.013, 5.606, 20.028], [2.422, 4.188, 20.043]]}}, {"contact_face": "(0001)", "contact_strains_percent": [0.2, 0.2], "area_angstrom2": 63.6, "formula": "N45O63W38Zn62", "electron_barrier_eV": 3.02, "hole_barrier_eV": -0.52, "interface_energy_J_per_m2": -0.97, "rough_electron_barrier_at_the_opposite_face_eV": -1.4, "depth_of_the_deepest_atom_whose_bonding_differs_from_the_bulks_angstrom": 5.2, "k_mesh": [4, 4, 1], "largest_force_eV_per_angstrom": 0.055, "relaxation_settled": true, "thickest_mixed_layer_angstrom": 0.1, "contact_atoms": 83, "contact_atoms_over_3.6_angstrom_from_the_semiconductors": 51, "structure_from_the_learned_potential": {"lattice_angstrom": [[6.478, 5.61, 0.0], [-8.097, 2.805, 0.0], [-0.033, -0.005, 37.249]], "species": ["N", "N", "N", "N", "N", "N", "N", "N", "N", "W", "W", "W", "W", "W", "W", "W", "W", "W", "N", "N", "N", "N", "N", "N", "N", "N", "N", "W", "Zn", "Zn", "Zn", "Zn", "Zn", "Zn", "O", "O", "O", "O", "O", "O", "O", "Zn", "Zn", "Zn", "Zn", "Zn", "Zn", "Zn", "O", "O", "O", "O", "O", "O", "O", "Zn", "Zn", "Zn", "Zn", "Zn", "Zn", "Zn", "O", "O", "O", "O", "O", "O", "O", "Zn", "Zn", "Zn", "Zn", "Zn", "Zn", "Zn", "O", "O", "O", "O", "O", "O", "O", "Zn", "Zn", "Zn", "Zn", "Zn", "Zn", "Zn", "O", "O", "O", "O", "O", "O", "O", "Zn", "Zn", "Zn", "Zn", "Zn", "Zn", "Zn", "O", "O", "O", "O", "O", "O", "O", "Zn", "Zn", "Zn", "Zn", "Zn", "Zn", "Zn", "O", "O", "O", "O", "O", "O", "O", "Zn", "Zn", "Zn", "Zn", "Zn", "Zn", "O", "O", "O", "O", "O", "O", "O", "Zn", "Zn", "Zn", "Zn", "O", "O", "O", "O", "O", "O", "O", "Zn", "Zn", "Zn", "W", "Zn", "N", "N", "N", "N", "N", "N", "N", "N", "N", "W", "W", "W", "W", "W", "W", "W", "W", "W", "N", "N", "N", "N", "N", "N", "N", "N", "N", "W", "W", "W", "W", "W", "W", "W", "W", "W", "N", "N", "N", "N", "N", "N", "N", "N", "N", "W", "W", "W", "W", "W", "W", "W", "W", "W"], "cartesian_positions_angstrom": [[1.623, 7.177, -15.483], [4.322, 6.233, -15.484], [-2.688, 3.433, -15.483], [2.159, 4.369, -15.481], [0.007, 2.492, -15.481], [-5.387, 4.372, -15.481], [-0.542, 5.306, -15.459], [-1.072, 8.098, -15.459], [-3.226, 6.244, -15.458], [2.692, 5.924, -14.037], [-4.307, 3.128, -14.037], [-1.612, 2.174, -14.038], [1.094, 1.253, -14.035], [0.54, 4.043, -14.035], [3.234, 3.128, -14.035], [-2.162, 4.975, -14.01], [0.021, 6.862, -14.009], [5.39, 5.004, -14.007], [-0.536, 5.3, -12.808], [-3.237, 6.24, -12.808], [-1.071, 8.109, -12.808], [0.014, 2.479, -12.794], [-5.383, 4.386, -12.794], [2.142, 4.368, -12.794], [1.655, 7.216, -12.749], [-2.673, 3.387, -12.749], [4.27, 6.242, -12.748], [-3.236, 1.878, -11.36], [-3.268, 6.505, -10.941], [-0.754, 5.146, -10.942], [-0.824, 8.002, -10.94], [-5.124, 4.463, -10.845], [1.949, 4.562, -10.843], [-0.054, 2.222, -10.843], [-3.598, 3.37, -10.214], [2.129, 6.43, -10.214], [-1.765, 1.447, -10.214], [-1.616, 6.553, -9.986], [-6.765, 3.889, -9.98], [3.265, 3.426, -9.978], [0.272, 3.931, -9.979], [3.258, 3.696, -8.011], [-6.525, 3.755, -8.013], [0.037, 3.786, -8.012], [-1.617, 6.55, -7.979], [-1.651, 0.992, -8.207], [1.684, 6.556, -8.208], [-3.262, 3.691, -8.209], [3.275, 5.6, -7.553], [-4.884, 2.792, -7.554], [-1.618, 2.848, -7.554], [-3.21, 5.528, -7.521], [0.067, 5.684, -7.521], [6.392, 5.638, -7.521], [1.622, 2.811, -7.425], [-4.859, 2.794, -5.543], [-3.233, 5.583, -5.51], [-1.629, 2.816, -5.543], [0.024, 5.631, -5.51], [-0.027, 0.013, -5.511], [1.62, 2.807, -5.445], [3.252, 5.617, -5.542], [-6.48, 3.722, -4.926], [3.26, 3.75, -4.925], [-3.249, 3.725, -4.923], [-1.618, 6.548, -4.939], [-1.628, 0.958, -4.923], [-0.015, 3.757, -4.925], [1.642, 6.547, -4.923], [-6.478, 3.74, -2.929], [3.239, 3.74, -2.929], [-3.239, 3.74, -2.929], [-1.619, 6.545, -2.929], [-1.619, 0.935, -2.929], [0.0, 3.74, -2.929], [1.619, 6.545, -2.929], [-4.858, 2.805, -2.296], [-3.239, 5.61, -2.296], [-1.619, 2.805, -2.296], [0.0, 5.61, -2.296], [0.0, 0.0, -2.296], [1.619, 2.805, -2.296], [3.239, 5.61, -2.296], [-4.858, 2.805, -0.316], [-3.239, 5.61, -0.316], [-1.619, 2.805, -0.316], [0.0, 5.61, -0.316], [0.0, 0.0, -0.316], [1.619, 2.805, -0.316], [3.239, 5.61, -0.316], [-6.478, 3.74, 0.316], [3.239, 3.74, 0.316], [-3.239, 3.74, 0.316], [-1.619, 6.545, 0.316], [-1.619, 0.935, 0.316], [0.0, 3.74, 0.316], [1.619, 6.545, 0.316], [-6.478, 3.74, 2.296], [3.239, 3.74, 2.296], [-3.239, 3.74, 2.296], [-1.619, 6.545, 2.296], [-1.619, 0.935, 2.296], [0.0, 3.74, 2.296], [1.619, 6.545, 2.296], [-4.858, 2.805, 2.929], [-3.239, 5.61, 2.929], [-1.619, 2.805, 2.929], [0.0, 5.61, 2.929], [0.0, 0.0, 2.929], [1.619, 2.805, 2.929], [3.239, 5.61, 2.929], [-4.845, 2.837, 4.929], [-3.172, 5.596, 4.946], [-1.602, 2.769, 4.93], [-0.032, 5.672, 4.945], [-0.049, -0.061, 4.945], [1.616, 2.801, 4.914], [3.195, 5.607, 4.928], [-6.512, 3.731, 5.455], [3.255, 3.717, 5.455], [-3.205, 3.718, 5.537], [-1.624, 6.541, 5.53], [-1.658, 0.91, 5.537], [0.006, 3.765, 5.457], [1.612, 6.585, 5.534], [3.347, 3.652, 7.414], [0.024, 3.876, 7.415], [-6.63, 3.678, 7.414], [1.548, 6.73, 7.542], [-3.058, 3.696, 7.549], [-1.752, 0.783, 7.547], [1.621, 2.796, 8.046], [-4.87, 3.009, 8.067], [-1.446, 2.7, 8.07], [3.053, 5.509, 8.07], [6.394, 5.682, 8.241], [0.11, 5.623, 8.249], [-3.289, 5.498, 8.249], [-1.627, 6.533, 8.405], [-5.011, 4.444, 9.498], [1.885, 4.715, 9.52], [-0.187, 2.118, 9.532], [1.338, 1.252, 10.536], [0.382, 3.816, 10.542], [3.081, 3.379, 10.539], [-1.633, 6.545, 10.666], [2.112, 6.345, 10.822], [-3.727, 3.417, 10.826], [-1.721, 1.527, 10.833], [-7.434, 2.57, 11.308], [-3.386, 6.308, 11.31], [-0.555, 5.148, 11.325], [-3.274, 1.893, 11.579], [1.607, 2.81, 11.75], [-1.087, 8.117, 13.334], [-3.264, 6.228, 13.335], [-0.54, 5.288, 13.338], [-2.71, 3.363, 13.361], [1.668, 7.203, 13.364], [4.251, 6.262, 13.365], [0.03, 2.496, 13.417], [-5.431, 4.396, 13.417], [2.13, 4.328, 13.418], [5.378, 4.99, 14.541], [-0.004, 6.861, 14.543], [-2.171, 4.976, 14.544], [-1.612, 2.173, 14.586], [-4.334, 3.136, 14.589], [2.674, 5.905, 14.59], [3.226, 3.117, 14.613], [1.071, 1.244, 14.614], [0.526, 4.048, 14.615], [-1.097, 8.088, 16.035], [-3.236, 6.237, 16.035], [-0.563, 5.31, 16.036], [-2.707, 3.43, 16.05], [1.603, 7.172, 16.052], [4.304, 6.228, 16.052], [-0.013, 2.491, 16.093], [-5.409, 4.366, 16.093], [2.144, 4.363, 16.094], [5.388, 4.984, 17.462], [2.684, 5.929, 17.476], [3.237, 3.123, 17.489], [-0.02, 6.858, 17.462], [0.516, 4.063, 17.489], [1.062, 1.237, 17.488], [-2.171, 4.995, 17.462], [-1.638, 2.182, 17.475], [-4.328, 3.117, 17.476], [-1.1, 8.098, 18.908], [4.301, 6.23, 18.9], [-3.253, 6.235, 18.908], [1.596, 7.169, 18.901], [2.138, 4.364, 18.91], [-5.417, 4.364, 18.91], [-0.563, 5.302, 18.908], [-0.02, 2.492, 18.91], [-2.716, 3.432, 18.9], [5.377, 4.987, 20.344], [2.674, 5.926, 20.336], [3.22, 3.123, 20.347], [-0.026, 6.857, 20.344], [0.51, 4.056, 20.347], [1.056, 1.242, 20.347], [-2.183, 4.991, 20.343], [-1.644, 2.181, 20.334], [-4.34, 3.119, 20.335]]}, "structure_relaxed_in_r2scan": {"lattice_angstrom": [[6.478, 5.61, 0.0], [-8.097, 2.805, 0.0], [-0.013, -0.002, 37.219]], "species": ["N", "N", "N", "N", "N", "N", "N", "N", "N", "W", "W", "W", "W", "W", "W", "W", "W", "W", "N", "N", "N", "N", "N", "N", "N", "N", "N", "W", "Zn", "Zn", "Zn", "Zn", "Zn", "Zn", "O", "O", "O", "O", "O", "O", "O", "Zn", "Zn", "Zn", "Zn", "Zn", "Zn", "Zn", "O", "O", "O", "O", "O", "O", "O", "Zn", "Zn", "Zn", "Zn", "Zn", "Zn", "Zn", "O", "O", "O", "O", "O", "O", "O", "Zn", "Zn", "Zn", "Zn", "Zn", "Zn", "Zn", "O", "O", "O", "O", "O", "O", "O", "Zn", "Zn", "Zn", "Zn", "Zn", "Zn", "Zn", "O", "O", "O", "O", "O", "O", "O", "Zn", "Zn", "Zn", "Zn", "Zn", "Zn", "Zn", "O", "O", "O", "O", "O", "O", "O", "Zn", "Zn", "Zn", "Zn", "Zn", "Zn", "Zn", "O", "O", "O", "O", "O", "O", "O", "Zn", "Zn", "Zn", "Zn", "Zn", "Zn", "O", "O", "O", "O", "O", "O", "O", "Zn", "Zn", "Zn", "Zn", "O", "O", "O", "O", "O", "O", "O", "Zn", "Zn", "Zn", "W", "Zn", "N", "N", "N", "N", "N", "N", "N", "N", "N", "W", "W", "W", "W", "W", "W", "W", "W", "W", "N", "N", "N", "N", "N", "N", "N", "N", "N", "W", "W", "W", "W", "W", "W", "W", "W", "W", "N", "N", "N", "N", "N", "N", "N", "N", "N", "W", "W", "W", "W", "W", "W", "W", "W", "W"], "cartesian_positions_angstrom": [[1.626, 7.178, -15.458], [4.315, 6.237, -15.451], [-2.697, 3.429, -15.449], [2.154, 4.37, -15.432], [0.007, 2.491, -15.438], [-5.389, 4.376, -15.434], [-0.55, 5.314, -15.396], [-1.072, 8.09, -15.394], [-3.219, 6.247, -15.398], [2.69, 5.922, -14.038], [-4.312, 3.136, -14.037], [-1.608, 2.177, -14.044], [1.093, 1.25, -14.018], [0.535, 4.049, -14.019], [3.237, 3.131, -14.016], [-2.166, 4.982, -13.985], [0.02, 6.861, -13.98], [5.395, 5.003, -13.986], [-0.538, 5.296, -12.786], [-3.24, 6.245, -12.784], [-1.067, 8.11, -12.786], [0.003, 2.479, -12.802], [-5.377, 4.38, -12.797], [2.146, 4.377, -12.797], [1.685, 7.221, -12.746], [-2.682, 3.359, -12.746], [4.254, 6.265, -12.747], [-3.233, 1.873, -11.363], [-3.281, 6.608, -10.923], [-0.838, 5.078, -10.925], [-0.737, 7.96, -10.924], [-5.099, 4.481, -10.856], [1.916, 4.567, -10.857], [-0.045, 2.186, -10.86], [-3.547, 3.399, -10.236], [2.081, 6.452, -10.234], [-1.758, 1.384, -10.234], [-1.617, 6.548, -9.992], [-6.739, 3.886, -9.991], [3.25, 3.444, -9.989], [0.259, 3.902, -9.991], [3.252, 3.694, -8.019], [-6.523, 3.758, -8.02], [0.039, 3.777, -8.02], [-1.617, 6.548, -7.976], [-1.649, 0.984, -8.22], [1.678, 6.554, -8.22], [-3.259, 3.692, -8.222], [3.271, 5.602, -7.562], [-4.881, 2.789, -7.563], [-1.621, 2.84, -7.562], [-3.214, 5.527, -7.522], [0.066, 5.675, -7.522], [6.395, 5.637, -7.522], [1.622, 2.808, -7.42], [-4.857, 2.793, -5.548], [-3.234, 5.581, -5.508], [-1.63, 2.815, -5.547], [0.026, 5.631, -5.509], [-0.027, 0.015, -5.509], [1.621, 2.807, -5.439], [3.253, 5.619, -5.547], [-6.478, 3.72, -4.932], [3.261, 3.751, -4.932], [-3.25, 3.722, -4.928], [-1.618, 6.547, -4.947], [-1.629, 0.958, -4.928], [-0.017, 3.756, -4.932], [1.644, 6.546, -4.928], [-6.478, 3.74, -2.929], [3.239, 3.74, -2.929], [-3.239, 3.74, -2.929], [-1.619, 6.545, -2.929], [-1.619, 0.935, -2.929], [0.0, 3.74, -2.929], [1.619, 6.545, -2.929], [-4.858, 2.805, -2.296], [-3.239, 5.61, -2.296], [-1.619, 2.805, -2.296], [0.0, 5.61, -2.296], [0.0, 0.0, -2.296], [1.619, 2.805, -2.296], [3.239, 5.61, -2.296], [-4.858, 2.805, -0.316], [-3.239, 5.61, -0.316], [-1.619, 2.805, -0.316], [0.0, 5.61, -0.316], [0.0, 0.0, -0.316], [1.619, 2.805, -0.316], [3.239, 5.61, -0.316], [-6.478, 3.74, 0.316], [3.239, 3.74, 0.316], [-3.239, 3.74, 0.316], [-1.619, 6.545, 0.316], [-1.619, 0.935, 0.316], [0.0, 3.74, 0.316], [1.619, 6.545, 0.316], [-6.478, 3.74, 2.296], [3.239, 3.74, 2.296], [-3.239, 3.74, 2.296], [-1.619, 6.545, 2.296], [-1.619, 0.935, 2.296], [0.0, 3.74, 2.296], [1.619, 6.545, 2.296], [-4.858, 2.805, 2.929], [-3.239, 5.61, 2.929], [-1.619, 2.805, 2.929], [0.0, 5.61, 2.929], [0.0, 0.0, 2.929], [1.619, 2.805, 2.929], [3.239, 5.61, 2.929], [-4.843, 2.838, 4.93], [-3.17, 5.597, 4.948], [-1.603, 2.77, 4.93], [-0.028, 5.677, 4.948], [-0.048, -0.059, 4.949], [1.617, 2.803, 4.91], [3.198, 5.608, 4.93], [-6.51, 3.731, 5.454], [3.256, 3.717, 5.454], [-3.204, 3.719, 5.545], [-1.623, 6.542, 5.555], [-1.656, 0.911, 5.544], [0.005, 3.766, 5.455], [1.615, 6.585, 5.542], [3.34, 3.642, 7.413], [0.034, 3.88, 7.412], [-6.627, 3.695, 7.414], [1.557, 6.721, 7.552], [-3.067, 3.698, 7.557], [-1.747, 0.797, 7.559], [1.616, 2.801, 8.05], [-4.871, 3.003, 8.085], [-1.448, 2.71, 8.084], [3.063, 5.505, 8.084], [6.398, 5.671, 8.206], [0.093, 5.634, 8.212], [-3.275, 5.507, 8.218], [-1.628, 6.534, 8.279], [-5.044, 4.371, 9.549], [1.97, 4.696, 9.558], [-0.204, 2.189, 9.564], [1.291, 1.266, 10.557], [0.428, 3.858, 10.56], [3.105, 3.316, 10.56], [-1.629, 6.549, 10.692], [2.164, 6.303, 10.859], [-3.76, 3.391, 10.864], [-1.699, 1.563, 10.862], [-7.512, 2.593, 11.315], [-3.358, 6.236, 11.318], [-0.492, 5.211, 11.321], [-3.258, 1.881, 11.618], [1.61, 2.81, 11.764], [-1.086, 8.122, 13.345], [-3.26, 6.23, 13.346], [-0.534, 5.293, 13.346], [-2.711, 3.358, 13.366], [1.68, 7.206, 13.366], [4.249, 6.278, 13.367], [0.02, 2.498, 13.416], [-5.42, 4.391, 13.418], [2.139, 4.342, 13.418], [5.382, 4.995, 14.527], [-0.001, 6.866, 14.53], [-2.166, 4.98, 14.527], [-1.609, 2.181, 14.599], [-4.332, 3.138, 14.6], [2.678, 5.912, 14.599], [3.228, 3.121, 14.602], [1.073, 1.251, 14.601], [0.531, 4.053, 14.602], [-1.096, 8.092, 15.989], [-3.231, 6.238, 15.988], [-0.561, 5.313, 15.99], [-2.704, 3.436, 16.011], [1.604, 7.174, 16.002], [4.306, 6.228, 16.013], [-0.001, 2.496, 16.051], [-5.414, 4.376, 16.052], [2.146, 4.357, 16.053], [5.386, 4.981, 17.429], [2.674, 5.925, 17.459], [3.24, 3.122, 17.459], [-0.027, 6.859, 17.431], [0.512, 4.056, 17.46], [1.054, 1.241, 17.459], [-2.171, 4.995, 17.429], [-1.643, 2.182, 17.45], [-4.341, 3.115, 17.459], [-1.11, 8.099, 18.887], [4.287, 6.23, 18.89], [-3.261, 6.236, 18.902], [1.581, 7.166, 18.856], [2.13, 4.35, 18.891], [-5.434, 4.37, 18.887], [-0.571, 5.3, 18.886], [-0.028, 2.495, 18.879], [-2.729, 3.428, 18.888], [5.377, 4.983, 20.319], [2.666, 5.92, 20.313], [3.222, 3.121, 20.328], [-0.029, 6.858, 20.338], [0.512, 4.051, 20.32], [1.053, 1.244, 20.316], [-2.183, 4.988, 20.315], [-1.648, 2.18, 20.309], [-4.347, 3.117, 20.316]]}}], "notes_on_the_results": {"notes": ["at hole barriers under 0.90 eV the Fermi level is inside r²SCAN's own valence band, whose holes may hold the barrier up", "a negative interface energy may mean that the two crystals gain by reacting, or may come from where a free chemical potential was put in its range. The barrier is that of the arrangements found, and another search could give a different one", "the search could add or remove atoms at the chemical potentials given, as if from a reservoir, and the interface energy includes what that gained; had the two crystals been their only source, with pure elements left over, the same cells would give −0.76 J/m², or less if those elements reacted in turn"]}, "run_times": ["structure search with the learned potential PET-MAD, 6 runs (88 to 219 atoms): 413 to 1,110 s each on 16 vCPUs (AMD EPYC).", "r²SCAN relaxation in our DFT code, 2 runs (90 to 208 atoms): 162 to 335 s each on 16 vCPUs (AMD EPYC).", "r²SCAN single point in our DFT code (90 atoms): 204 s on 16 vCPUs (AMD EPYC).", "r²SCAN single point in our DFT code (208 atoms): 312 s on 16 vCPUs (AMD EPYC)."]}